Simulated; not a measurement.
{"material": "amorphous Si₆₂B₁₈H₁₅C₅ at 2.402 g/cm³", "nominal_atomic_percent": {"B": 18.0, "C": 5.0, "H": 15.0, "Si": 62.0}, "how_its_cells_were_made": "Learned potentials (NEPs) cooled 6 melts of about 112 atoms (starting temperature 2200 to 2700 K) at 4.8 to 23 K/ps, at the stated density. Of several coolings of each, the amorphous one of lowest energy was annealed by the learned potential PET-MAD. The amorphous ones were 6 from NEP89. VASP, in r²SCAN+rVV10 without spin, then relaxed each glass's atoms at 0 K. Springs hindered gas molecules from forming while it was hot. The density is an input. So fast a quench leaves far more dangling bonds than a real film has, and the composition may really crystallise or unmix.", "remarks": ["Some of these results are doubtful; see the notes after them."], "cell": "Number 6 of 6. One cell's values scatter about the glass's.", "atoms_in_the_cell": {"B": 21, "C": 6, "H": 17, "Si": 71}, "structure": {"method": "A learned potential's quench, last relaxed in r²SCAN+rVV10 by our DFT code.", "cubic_cell_side_angstrom": 11.689, "positions_angstrom": {"B": [[8.07, 8.72, 6.62], [3.93, 4.6, 3.03], [7.3, 7.15, 6.71], [5.83, 2.02, 2.98], [3.84, 3.53, 4.37], [4.31, 2.82, 2.78], [11.65, 6.68, 1.0], [1.47, 0.31, 0.12], [4.46, 5.57, 7.2], [4.83, 4.96, 4.49], [2.68, 2.62, 11.08], [2.83, 5.91, 6.52], [0.31, 11.33, 2.34], [4.38, 6.25, 5.66], [0.94, 10.41, 0.06], [6.52, 2.44, 4.56], [5.36, 3.48, 5.32], [4.85, 2.13, 4.37], [9.65, 0.51, 11.59], [7.1, 7.41, 3.09], [5.59, 6.91, 6.87]], "C": [[0.82, 0.85, 1.49], [0.09, 10.05, 1.42], [1.25, 5.73, 0.76], [0.83, 3.52, 3.33], [5.55, 7.7, 2.9], [2.13, 1.18, 10.62]], "H": [[0.46, 3.75, 2.33], [1.82, 7.83, 0.89], [2.59, 3.64, 10.21], [4.59, 4.18, 2.07], [1.82, 5.96, 11.54], [2.23, 3.09, 0.4], [1.0, 4.67, 0.67], [2.81, 3.45, 4.95], [5.33, 3.07, 0.69], [0.92, 4.46, 3.88], [3.49, 2.28, 2.1], [1.82, 3.1, 3.22], [5.24, 6.13, 0.7], [2.82, 4.91, 2.78], [2.19, 4.95, 6.18], [1.95, 5.81, 1.59], [1.32, 1.67, 2.0]], "Si": [[9.53, 1.37, 6.72], [5.18, 11.07, 0.54], [11.14, 3.08, 6.42], [7.21, 3.81, 8.32], [10.85, 3.89, 10.27], [6.5, 0.39, 2.14], [8.19, 6.67, 1.52], [5.85, 8.81, 9.33], [7.93, 9.5, 8.49], [10.83, 11.13, 6.35], [6.86, 4.55, 4.38], [2.96, 10.57, 0.94], [3.48, 0.5, 9.48], [3.08, 8.35, 0.32], [10.69, 1.48, 1.29], [9.7, 8.98, 10.15], [7.54, 3.11, 2.76], [11.45, 2.35, 4.3], [8.03, 3.35, 0.52], [10.29, 3.69, 0.8], [0.36, 9.66, 9.96], [8.48, 8.82, 0.59], [0.76, 10.86, 8.03], [0.8, 1.16, 9.25], [2.54, 9.71, 6.78], [4.73, 2.96, 11.02], [5.94, 11.55, 6.69], [0.29, 0.08, 4.37], [7.63, 5.43, 11.34], [2.44, 11.19, 5.0], [10.43, 8.3, 3.95], [3.54, 1.98, 7.61], [5.11, 7.57, 1.09], [2.64, 6.05, 8.52], [7.02, 0.03, 8.75], [5.26, 9.26, 3.89], [5.15, 3.66, 7.26], [10.81, 6.99, 10.87], [9.34, 5.59, 9.76], [1.36, 2.76, 7.69], [10.28, 10.42, 0.33], [0.63, 7.39, 9.17], [7.6, 1.02, 5.47], [10.0, 8.96, 6.15], [5.0, 6.63, 8.94], [4.11, 0.87, 5.69], [9.98, 6.04, 4.28], [2.8, 8.17, 9.72], [6.28, 9.15, 11.59], [3.86, 9.98, 8.69], [4.19, 6.66, 3.63], [3.16, 9.99, 3.21], [10.44, 5.31, 6.43], [2.14, 7.89, 3.57], [5.9, 4.76, 10.04], [1.36, 4.26, 9.41], [0.23, 8.31, 2.17], [11.5, 7.34, 6.99], [8.42, 5.7, 7.59], [4.5, 8.33, 5.94], [8.21, 11.34, 3.55], [8.46, 9.06, 3.0], [10.3, 1.56, 10.03], [5.67, 0.84, 10.49], [1.86, 7.59, 5.89], [9.45, 1.69, 3.24], [10.23, 5.66, 2.0], [6.99, 9.96, 5.4], [7.78, 1.06, 0.26], [8.44, 1.83, 8.66], [7.79, 6.54, 4.83]]}}, "density": {"method": "It's an input.", "g_per_cm3": 2.4}, "pressure": {"method": "The static pressure at that density, in r²SCAN+rVV10 by our DFT code.", "known_error": "It was within 1.5 GPa of VASP's in 19 films. It depends on the quench, and isn't a prediction of a deposited film's stress.", "gpa": 4.1}, "thermal_conductivity": {"method": "Calculated by the harmonic theory of Allen and Feldman, in r²SCAN+rVV10 without spin, by our plane-wave PAW DFT code. That relaxed the cell's atoms again at its volume, to 0.003 eV/Å, and found its force constants by perturbation theory, at 500 eV and the k-point (¼, ¼, ¼). They were interpolated to 4×4×4 wavevectors. The long-ranged forces of the Born charges are left out in this cell, where the filled and empty levels at that k-point, which may be a defect's, lie within 0.5 eV, and the levels there are smeared by 0.05 eV. A mode's diffusivity sums its couplings to the others by the heat flux, and we gave that sum's delta function a Gaussian's standard deviation of 1.2 meV, which is four spacings of the lower half of the modes. The modes have Bose–Einstein statistics, and the structure is frozen at every temperature. Anharmonicity, the long free paths of sound waves, any electrons' heat and a film's interfaces are left out.", "known_error": "It failed its check, and can read far too low. For 17 films of silicon nitride, silicon and carbon at room temperature, it gave a median 0.7 of the measured value, and 0.4 to 1.0 for eight in ten. It told them apart no better than one constant does. Hydrogenated silicon came out at a third of the measured value, and a bulk diamond-like carbon at under a tenth. Three carbon films read 0.8 to 1.5 at room temperature, and 0.4 to 0.9 at 100 K.", "cautions": ["Some of these results are doubtful; see the notes after them."], "at_300_k_w_per_m_k": 0.7, "along_x_y_and_z_at_300_k_w_per_m_k": [0.721, 0.687, 0.691], "by_temperature_w_per_m_k": {"100 K": 0.398, "150 K": 0.534, "200 K": 0.617, "250 K": 0.667, "300 K": 0.7, "400 K": 0.737, "500 K": 0.756, "600 K": 0.767}, "notes_on_the_results": {"cautions": ["In this cell, halving or doubling the Gaussian changes the value at 100 K by 14%."]}}, "notes_on_the_results": {"remarks": ["The cells together hold free molecules, which a real film might lose: 1 CH4."]}, "run_times": ["r²SCAN+rVV10 relaxation, perturbation theory and Allen–Feldman sums in our DFT code (115 atoms): 682 s on 16 vCPUs (AMD EPYC)."]}